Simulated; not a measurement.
{"formula": "ErAuSn", "space_group": "F-43m", "property": "dielectric response", "method": {"name": "r²SCAN perturbation theory, at 0 K", "program": "our DFT code", "known_error": "In our tests against measurements, in r²SCAN, electronic permittivities over 5, in transition metals' compounds, were typically 16% too high (12 crystals), and static ones from 20 to 40 were 16% off (20, mostly measured at room temperature), but no tested crystal had 4f in the core without being an oxide."}, "notes": ["The indices and the reflectance, at normal incidence, hold well below the gap and above the vibrations, and the polarisability is by Clausius and Mossotti's relation.", "The listed frequencies are harmonic, at Γ and transverse, with each degenerate set given once. Stability away from Γ wasn't calculated.", "The static permittivity is for a cell that keeps its shape, so it leaves out any part from a piezoelectric strain.", "The remaining notes are on the crystal's structure and ground state.", "Er is calculated as trivalent, with its 4f electrons held in the core, so their moment and levels are left out. Its PAW file is pslibrary's, regenerated with an added f projector that was set by agreement with VASP.", "In an intermetallic compound, boride, carbide or silicide of a transition metal, the gap in r²SCAN can be too wide as well as too narrow.", "With spin–orbit coupling a gap in r²SCAN is usually too narrow, so it needn't be nearer the real one than the gap without.", "The ground state's values with spin–orbit coupling are our DFT code's without it, plus the changes that VASP finds in r²SCAN, since our DFT code can't add it with our PAW files that hold 4f electrons in the core."], "caution": "Some of these results are doubtful; see the notes after them.", "values": {"static_permittivity": 20.3, "electronic_permittivity": 19.3, "ionic_permittivity": 0.96, "refractive_index": 4.4, "principal_refractive_indices": [4.396, 4.396, 4.396], "birefringence": 0.0, "reflectance_below_the_gap": 0.396, "electronic_polarisability_Å3_per_formula_unit": 15.0, "static_permittivity_tensor": [[20.3, 0, 0], [0, 20.3, 0], [0, 0, 20.3]], "electronic_permittivity_tensor": [[19.3, 0, 0], [0, 19.3, 0], [0, 0, 19.3]], "born_charges_e": [{"site": "Er", "mean": 1.44}, {"site": "Au", "mean": -1.55}, {"site": "Sn", "mean": 0.11}], "infrared_active_frequencies_cm-1": [131, 139], "permittivity_that_each_adds": [0.96, 0.0], "other_optical_frequencies_cm-1": [], "highest_polar_longitudinal_frequency_cm-1": 139}, "structure": {"cell": {"a": 6.639}, "sites": [["Er", "4a", 0, 0, 0], ["Au", "4c", 0.25, 0.25, 0.25], ["Sn", "4b", 0.5, 0.5, 0.5]], "relaxed_in": "r²SCAN", "starting_structure": "a measured one from the Crystallography Open Database"}, "ground_state": {"method": "r²SCAN", "program": "our DFT code", "energy_above_hull_meV_per_atom": 0, "magnetic_order_without_4f_moments": "none"}, "notes_on_the_results": {"notes": ["The k-mesh may be coarse for the vibrations. It wasn't refined further, since a small error in their forces would change the static permittivity by under 4%.", "The least direct gap is only 1.12 eV in r²SCAN, whose gaps are usually too narrow, so the electronic permittivity and the figures that grow with it may be too large. In our tests r²SCAN's ε∞ was 7% above measurement in GaAs, but 29% in Cu₂O, whose band edge has d states.", "Of the 0.96 that the ions add to the mean permittivity, 0.96 comes from the vibration at 131 cm⁻¹ (kinetic energy 51% Er and 48% Au). The polar vibrations' mean frequency, weighted by what each adds and taken over inverse squares, is 131 cm⁻¹.", "The lowest optical vibration's kinetic energy is 51% Er and 48% Au, and the highest one's 75% Sn, 14% Er and 11% Au.", "Spin–orbit coupling closes the gap in r²SCAN, so these values, which leave it out, may be far off.", "With so narrow a gap the electronic permittivity can be far off."]}, "run_times": {"this_property": ["Our DFT code, r²SCAN DFPT Γ-point phonons, permittivity and Born charges with their ground state (3 atoms, 7×7×7 k-mesh, 10×10×10 non-uniform k-mesh for the field's response in a reduced basis): 67 s on 4 vCPUs (AMD EPYC)."]}}